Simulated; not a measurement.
{"formula": "Ru2AlGe", "space_group": "P4/mmm", "property": "relaxed structure and formation energy", "method": {"name": "r²SCAN", "program": "dft", "known_error": "On alloys and other crystals with few anions or none in our tests, it missed measured formation enthalpies by 0.05 eV per atom and volumes by 1.5% on average. Its competing phases and elements may have used one too. Put on one zero, their energies agreed within 0.13 meV per atom in nine of ten, but about one magnetic run in fifty ended in another state."}, "notes": ["A learned potential took the relaxation's first steps, and DFT finished it. No distortion of lower symmetry was looked for, except any that an order of spins or orbitals brings, so the crystal may be unstable against one.", "The hull is built from a list of measured and predicted phases of these elements, in the same method. Most of those were relaxed by a learned potential and then loosely by DFT, which in a few left the potential's cell as it was.", "In our tests the cohesive energies of 22 transition metals missed by 0.4 eV per atom on average, and a compound carries its elements' errors in proportion.", "The states at the Fermi level are averaged over about 0.1 eV.", "The formation energy is relative to hcp Ru, fcc Al and diamond Ge."], "structure": {"cell": {"a": 4.215, "c": 2.987}, "sites": [["Ru", "2e", 0, 0.5, 0.5], ["Al", "1a", 0, 0, 0], ["Ge", "1c", 0.5, 0.5, 0]], "relaxed_in": "r²SCAN", "before_relaxation": {"source": "a calculated one from the Open Quantum Materials Database", "space_group": "P4/mmm", "cell": {"a": 4.252, "c": 3.015}, "sites": [["Ru", "2e", 0, 0.5, 0.5], ["Al", "1a", 0, 0, 0], ["Ge", "1c", 0.5, 0.5, 0]]}}, "values": {"formation_energy_eV_per_atom": -0.515, "energy_above_hull_meV_per_atom": 2, "cohesive_energy_eV_per_atom": 5.53, "band_gap_eV": 0.0, "states_at_fermi_level_per_eV_per_atom": 0.42, "unenhanced_sommerfeld_coefficient_mJ_per_K2_per_mol_of_atoms": 0.98, "density_g_per_cm3": 9.44, "volume_Å3_per_atom": 13.27, "magnetic_order": "none", "dimensions_of_bonding": 3, "is_polar": false, "nearest_neighbours_Å": {"Ru–Al": 2.58, "Ru–Ge": 2.58}, "neighbours": {"Ru": "4 Al at 2.58 Å, 4 Ge at 2.58 Å and 6 Ru (4 at 2.98 and 2 at 2.99 Å)", "Al": "8 Ru at 2.58 Å, 4 Ge at 2.98 Å and 2 Al at 2.99 Å", "Ge": "8 Ru at 2.58 Å, 4 Al at 2.98 Å and 2 Ge at 2.99 Å"}, "lowest_mixture_of_other_formulas": [{"formula": "Ru3Al2Ge", "space_group": "Cmmm", "share_of_atoms": 0.75, "formation_energy_eV_per_atom": -0.599, "structure_is_from": "Alexandria"}, {"formula": "Ru2Ge3", "space_group": "Pbcn", "share_of_atoms": 0.208, "formation_energy_eV_per_atom": -0.326, "structure_is_from": "the Materials Project"}, {"formula": "Ru", "share_of_atoms": 0.042}], "energy_above_that_mixture_meV_per_atom": 2}, "notes_on_the_results": {"notes": ["Another structure of this formula, one from the Materials Project in space group Fm-3m, lies 7 meV per atom above the crystal.", "No lower state came from starting with parallel spins."]}, "run_times": {"relaxation_and_ground_state": ["The learned potential PET-MAD, first guess at the structure, which DFT may not use (4 atoms): 9 s on 4 vCPUs (Intel Xeon).", "r²SCAN single point, 4 runs (4 atoms): from 6 s (160 k-points, spin-polarised) to 9 s (588 k-points, spin-polarised, light settings) on 4 vCPUs (AMD EPYC), summing to 27 s.", "r²SCAN relaxation (4 atoms, 686 k-points, 5 steps): 10 s on 4 vCPUs (AMD EPYC).", "r²SCAN relaxation (4 atoms, 3,872 k-points, 4 steps): 11 s on 16 vCPUs (AMD EPYC).", "r²SCAN single point with band energies (4 atoms, 800 k-points, bands at 354 k-points): 11 s on 4 vCPUs (AMD EPYC).", "Together these used 6.7 vCPU-minutes."]}}